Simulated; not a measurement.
{"material": "amorphous Ga₉₁Ge₉ oxide", "family": "amorphous oxide semiconductors", "design": {"base": "Ga", "second": "Ge", "second_percent": 9, "third": null, "third_percent": 0, "fourth": null, "fourth_percent": 0}, "nominal_atomic_percent": {"Ga": 35.76, "Ge": 3.54, "O": 60.71}, "method": "One cell of this glass, which learned potentials quenched from the melt and DFT then relaxed. One cell's values scatter about the glass's. Springs kept the hot anions from pairing. So fast a quench leaves more disorder than a real glass has, and the composition may really crystallise or unmix. VASP then calculated the cells in r²SCAN+rVV10 at one k-point, without spin. A cell counts as relaxed if no force is over 0.15 eV/Å. A learned potential proposes how the ions follow a strain or a field, and directions in which it slides are pinned. That can leave one cell's modulus a fifth too high. The moduli are Voigt's averages, an upper bound. Neighbours are counted within 1.32 times the cation's usual distance to its three nearest anions, and their means are over the cations. The mean bond length averages each kind of bond's median. The formation energy is from the elements' crystals and molecules, whose runs had their own cutoff and k-meshes, with no correction. The electrons' responses are plain r²SCAN's. The spectrum is of independent electrons on a finer mesh, with the empty bands raised by HSE06's shift. Tauc's line is fitted where α is 30,000 to 200,000 per cm, and no gap is given where it ends well below the cells' lowest transitions. The index is at 633 nm, from ε∞ in a finite field, with that spectrum's dispersion.", "check_against_measurements": {"summary": "Against measurements on dense films and bulk glasses of oxides and oxynitrides, this method's mean error, and its root-mean-square error in a change, were: density 1% low and 5% (45 cases); Young's modulus 18% low and 21% (29 cases); index 1% high and 3% (34 cases); dielectric constant κ 3% low and 37% (76 cases); Tauc gap 13% low and 23% (31 cases, and 1 with no value). Over amorphous materials of all sorts, they were 1% high and 2% for 50 bond lengths, and 1% high and 13% for 53 coordination numbers. No formation energy or thermal conductivity was compared.", "properties": {"density": {"bar": "met", "least_change_taken_as_resolved": "12%"}, "Young's modulus": {"bar": "missed, with an error in a change of 21% (23% among films), against a bar of 11% and 64% for predicting no change", "least_change_taken_as_resolved": "26%"}, "refractive index": {"bar": "missed, with an error in a change of 4.1% among films, against a bar of 3.5% and 19% for predicting no change", "least_change_taken_as_resolved": "7%"}, "dielectric constant κ": {"bar": "missed, with an error in a change of 37% (45% among films), against a bar of 15% and 90% for predicting no change", "least_change_taken_as_resolved": "57%"}, "mean bond length": {"bar": "missed, with an error in a change of 2.7% among films, against a bar of 2% and 22% for predicting no change", "least_change_taken_as_resolved": "4%"}, "mean coordination number": {"bar": "missed, with an error in a change of 13% (15% among films), against a bar of 10% and 69% for predicting no change", "least_change_taken_as_resolved": "17%"}}}, "atoms_in_the_cell": {"Ga": 36, "Ge": 4, "O": 62}, "density_g_per_cm3": 5.24, "youngs_modulus_gpa": 127.676, "mean_coordination": 4.725, "mean_bond_length_angstrom": 1.902, "formation_energy_ev_per_atom": -1.967, "bulk_modulus_gpa": 117.302, "shear_modulus_gpa": 48.414, "failures": [], "structure_from_the_learned_potential": {"cubic_cell_side_angstrom": 10.652, "positions_angstrom": {"Ga": [[1.435, 0.071, 4.679], [7.536, 2.265, 8.732], [0.12, 3.722, 8.949], [9.743, 8.667, 5.569], [5.576, 5.519, 3.926], [4.467, 0.241, 1.443], [0.537, 7.081, 8.217], [9.934, 1.658, 6.994], [5.891, 7.463, 6.266], [4.431, 6.248, 1.17], [5.218, 3.776, 8.397], [9.641, 1.214, 3.692], [7.083, 10.411, 6.352], [2.611, 2.825, 6.596], [3.653, 3.304, 2.46], [4.309, 0.73, 4.447], [9.207, 9.522, 8.738], [6.287, 4.287, 0.772], [0.716, 7.616, 3.444], [0.116, 4.501, 6.12], [6.291, 10.06, 9.456], [2.747, 5.533, 4.685], [1.209, 0.439, 9.174], [7.989, 8.064, 0.648], [8.103, 3.532, 3.011], [7.502, 5.134, 6.216], [4.064, 1.053, 9.015], [8.293, 6.501, 3.183], [10.378, 10.182, 1.429], [0.303, 4.216, 2.852], [1.755, 2.139, 0.573], [3.563, 6.225, 7.285], [3.245, 9.006, 8.415], [5.921, 6.824, 9.077], [3.824, 8.538, 3.361], [6.906, 9.228, 3.789]], "Ge": [[2.143, 8.449, 0.617], [10.452, 5.988, 0.552], [7.65, 1.101, 0.956], [6.945, 2.475, 5.65]], "O": [[10.452, 4.35, 10.646], [9.883, 2.711, 2.619], [9.703, 7.337, 4.218], [9.007, 4.218, 5.919], [4.481, 6.43, 5.583], [7.213, 2.705, 1.534], [0.705, 5.927, 2.074], [9.285, 2.85, 8.335], [8.819, 6.475, 1.021], [0.773, 8.984, 4.994], [0.246, 5.314, 7.81], [1.858, 3.214, 2.031], [4.415, 4.329, 1.131], [10.496, 0.997, 5.357], [7.929, 2.058, 4.183], [6.455, 3.511, 9.753], [0.779, 2.918, 6.943], [9.205, 4.948, 3.281], [2.759, 1.639, 5.196], [6.95, 6.428, 7.455], [4.57, 5.447, 8.604], [0.708, 0.618, 0.343], [7.049, 6.524, 4.795], [8.691, 0.246, 2.12], [5.925, 1.087, 8.624], [4.327, 1.62, 2.775], [3.03, 6.993, 0.307], [3.512, 1.393, 0.199], [2.456, 7.172, 3.824], [0.409, 7.11, 10.035], [3.832, 2.662, 7.989], [6.197, 0.105, 0.696], [2.257, 7.513, 7.655], [7.614, 8.143, 2.495], [6.77, 8.299, 9.977], [5.332, 9.941, 3.155], [3.972, 4.48, 3.821], [2.718, 4.756, 6.433], [1.818, 9.239, 9.743], [10.368, 0.185, 8.134], [6.784, 4.999, 2.506], [4.447, 9.848, 9.585], [8.012, 1.381, 6.735], [5.992, 9.092, 5.515], [8.252, 1.037, 9.993], [3.166, 9.915, 4.472], [0.471, 0.238, 3.039], [8.337, 9.786, 4.973], [6.691, 3.447, 7.259], [7.519, 9.651, 7.981], [6.456, 4.048, 4.94], [9.279, 9.254, 10.606], [4.872, 7.017, 2.815], [9.869, 8.202, 7.448], [0.725, 8.539, 1.735], [2.672, 0.183, 7.977], [5.995, 6.09, 0.147], [3.311, 9.365, 1.662], [4.784, 7.873, 7.857], [1.029, 4.724, 4.525], [5.767, 1.106, 5.585], [1.412, 2.439, 9.43]]}}, "structure_relaxed_by_dft": {"cubic_cell_side_angstrom": 10.632, "positions_angstrom": {"Ga": [[1.438, 0.077, 4.683], [7.523, 2.256, 8.711], [0.14, 3.725, 8.927], [9.718, 8.655, 5.576], [5.561, 5.511, 3.93], [4.44, 0.222, 1.433], [0.54, 7.094, 8.217], [9.906, 1.673, 6.985], [5.902, 7.456, 6.246], [4.443, 6.247, 1.159], [5.21, 3.782, 8.398], [9.607, 1.184, 3.695], [7.049, 10.401, 6.334], [2.605, 2.826, 6.582], [3.651, 3.296, 2.443], [4.297, 0.727, 4.434], [9.172, 9.521, 8.74], [6.303, 4.285, 0.776], [0.714, 7.609, 3.453], [0.113, 4.505, 6.109], [6.285, 10.061, 9.435], [2.747, 5.524, 4.679], [1.201, 0.447, 9.145], [7.965, 8.025, 0.65], [8.084, 3.514, 3.023], [7.491, 5.114, 6.215], [4.047, 1.064, 8.992], [8.272, 6.472, 3.189], [10.354, 10.146, 1.428], [0.304, 4.187, 2.848], [1.732, 2.132, 0.576], [3.562, 6.228, 7.275], [3.24, 9.007, 8.37], [5.919, 6.825, 9.059], [3.814, 8.522, 3.35], [6.906, 9.239, 3.758]], "Ge": [[2.108, 8.4, 0.583], [10.453, 5.971, 0.568], [7.63, 1.084, 0.959], [6.927, 2.472, 5.644]], "O": [[10.461, 4.331, 0.009], [9.857, 2.679, 2.606], [9.676, 7.32, 4.228], [8.988, 4.17, 5.917], [4.491, 6.405, 5.568], [7.201, 2.693, 1.53], [0.719, 5.916, 2.092], [9.265, 2.85, 8.357], [8.808, 6.434, 1.009], [0.774, 8.965, 5.0], [0.231, 5.327, 7.803], [1.85, 3.213, 2.035], [4.423, 4.328, 1.12], [10.48, 1.007, 5.353], [7.897, 2.023, 4.177], [6.459, 3.504, 9.739], [0.775, 2.926, 6.946], [9.203, 4.922, 3.308], [2.745, 1.65, 5.169], [6.956, 6.425, 7.457], [4.561, 5.454, 8.611], [0.669, 0.627, 0.335], [7.051, 6.509, 4.803], [8.651, 0.215, 2.131], [5.914, 1.103, 8.588], [4.322, 1.616, 2.762], [3.062, 6.982, 0.255], [3.492, 1.391, 0.199], [2.459, 7.163, 3.825], [0.489, 7.098, 10.053], [3.825, 2.673, 7.974], [6.169, 0.108, 0.685], [2.245, 7.517, 7.616], [7.599, 8.116, 2.488], [6.754, 8.3, 9.957], [5.32, 9.933, 3.127], [3.965, 4.46, 3.815], [2.709, 4.756, 6.435], [1.809, 9.241, 9.702], [10.334, 0.188, 8.107], [6.792, 5.007, 2.508], [4.436, 9.84, 9.555], [7.989, 1.387, 6.741], [5.977, 9.081, 5.476], [8.217, 0.98, 9.961], [3.165, 9.885, 4.481], [0.473, 0.22, 3.034], [8.331, 9.797, 4.955], [6.669, 3.47, 7.234], [7.491, 9.624, 7.951], [6.449, 4.031, 4.902], [9.276, 9.209, 10.595], [4.874, 7.007, 2.813], [9.837, 8.189, 7.455], [0.711, 8.507, 1.736], [2.665, 0.199, 7.927], [6.03, 6.091, 0.154], [3.276, 9.332, 1.648], [4.777, 7.873, 7.822], [1.032, 4.713, 4.518], [5.737, 1.11, 5.586], [1.425, 2.434, 9.403]]}}, "run_times": ["melt and quench on the learned potential PET-MAD-S 1.6 (with VASP's single points, to correct its pressure), 6 runs (99 to 102 atoms): 2,317 to 5,276 s each on 16 vCPUs (AMD EPYC, Intel Xeon).", "r²SCAN+rVV10 relaxation in VASP, 6 runs (99 to 102 atoms): 455 to 2,663 s each on 16 vCPUs (AMD EPYC, Intel Xeon).", "r²SCAN response to a field in VASP, 4 runs (99 to 102 atoms): 2,506 to 4,843 s each on 16 vCPUs (AMD EPYC).", "r²SCAN+rVV10 force constants in VASP, 4 runs (99 to 102 atoms): 1,022 to 2,897 s each on 16 vCPUs (AMD EPYC, Intel Xeon).", "r²SCAN+rVV10 elastic constants in VASP, 6 runs (99 to 102 atoms): 1,969 to 3,846 s each on 16 vCPUs (AMD EPYC, Intel Xeon).", "HSE06 levels in VASP, 4 runs (99 to 102 atoms): 234 to 613 s each on 16 vCPUs (AMD EPYC, Intel Xeon).", "r²SCAN optical spectrum in VASP, 4 runs (99 to 102 atoms): 1,353 to 4,030 s each on 16 vCPUs (AMD EPYC, Intel Xeon)."]}